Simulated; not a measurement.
{"material": "P4/mmm TaRu(110) on P6₃/mmc Ti₂AlC(0001)", "family": "joints between two conductors", "design": {"substrate": "Ti2AlC", "film": "TaRu", "fit": 1}, "method": "One abrupt interface between two stoichiometric slabs in vacuum, at 0 K, with the film strained to the substrate. Indices are on the axes of each space group's standard setting. Each crystal was relaxed beforehand in r²SCAN+rVV10 in VASP. The learned potential PET-MAD ranked its faces and endings, and with D3 chose the arrangement, and but for magnetic metals and some other magnets set the film's thinning and inner displacements and each slab's far face, which DFT holds as they are. r²SCAN+rVV10 in our DFT code (PAW, 480 eV, dipole correction) relaxed up to 6 Å on each side of the interface, and the same atoms of each slab alone, for up to three pairs of endings. The values are those of the pair with the highest work of separation less the cost of its two cuts, which is the potential's less what the bare slabs gain in DFT.", "check_against_measurements": {"summary": "The works were compared with published values for 30 pairs. The 6 pairs of solid elements, whose values rest on estimated surface energies, were 0.27 J/m² off (root mean square), but the 24 of a metal on a carbide, nitride or boride, mostly measured as liquid drops and then raised by 28% (the median by which the solid metals' calculated surface energies exceed their liquids' measured surface tensions), were 1.3 J/m² too high on average, and their differences hardly beat predicting none (1.15 against 1.26 J/m²). The work functions of 41 faces, nearly all of elements, were 0.31 eV off, and 0.11 eV too low on average. Works between other compounds, and the distance, are unchecked. About a fifth of the library was added after this comparison: most of its magnets, ordered alloys and semimetals, every crystal of over 24 atoms, and those with Pr, Nd or a noble gas.", "properties": {"work of separation": {"bar": "missed, with an error in a change of 1.18 J/m², against a bar of 0.45 and 1.44 for predicting no change", "least_change_taken_as_resolved": "1.45 J/m²"}, "contact potential": {"bar": "missed, with an error in a change of 0.41 eV, against a bar of 0.30 and 0.82 for predicting no change", "least_change_taken_as_resolved": "0.45 eV"}}}, "warnings": ["Nothing tests how far the two crystals would react in time, or whether this interface could be grown. Other faces, endings or oxygen contents can give very different values."], "substrate": {"formula": "Ti2AlC", "space_group": "P6_3/mmc", "lattice_lengths_A": [3.052, 3.052, 13.682], "face": "(0001)", "cells_in_the_ending": 1, "outer_planes_before_relaxing": "Ti, C at 1.1 Å, Ti at 2.3 Å", "on_the_relaxed_bare_face": "each element's outermost atom lies at a depth of 0.0 Å for Ti, 1.1 Å for C and 4.6 Å for Al", "bare_work_function_eV": 4.82}, "film": {"formula": "TaRu", "space_group": "P4/mmm", "lattice_lengths_A": [3.042, 3.042, 3.378], "face": "(110)", "cells_in_the_ending": 1, "outer_planes_before_relaxing": "TaRu, TaRu at 2.2 Å", "on_the_relaxed_bare_face": "each element's outermost atom lies at a depth of 0.0 Å for Ta and 0.3 Å for Ru", "note": "The lattice lengths are the unstrained crystal's, and the bare levels the strained film's.", "bare_work_function_eV": 4.74}, "fit": "5 cells of TaRu(110) on 9 of Ti₂AlC(0001), with [1-1-2] along [5-4-10], in 72.6 Å² and 132 atoms; the film is strained by +0.9% and −0.9% in the plane and +0.0% along its normal", "values": {"work_of_separation_J_per_m2": 5.17, "shortest_distance_across_A": 2.72, "contact_potential_eV": -0.08}, "standard_errors": {}, "definitions": {"work_of_separation_J_per_m2": "The energy to part the interface into two relaxed slabs, with the film still strained.", "shortest_distance_across_A": "The shortest distance between an atom of the substrate and one of the film.", "contact_potential_eV": "The film's work function less the substrate's, on the bare faces that join."}, "search": ["the learned potential PET-MAD, with D3's dispersion, relaxed 32 placings of 2 pairs of endings, and has a work of separation of 5.63 J/m² for this one", "Ti₂AlC ends, before relaxing and in one cell of its face, in Ti, C at 1.1 Å, Ti at 2.3 Å", "TaRu ends, before relaxing and in one cell of its face, in TaRu, TaRu at 2.2 Å"], "other_endings": ["in the same DFT with Ti₂AlC ending in Al, Ti at 2.3 Å, which ranks 0.99 J/m² behind: contact potential +0.46 eV and work of separation 4.21 J/m², with a bare work function of 4.28 eV for Ti₂AlC and Ru–Al nearest across (its joined cell's furthest atom, of Al, moved 0.54 Å)"], "bonding": "shortest distance across 2.72 Å (Ru–Ti, the film's atom first); contacts within 1.17 times their covalent radii and 0.7 Å of both atoms' shortest: Ru–Ti 19.3 per nm² at 2.72–3.42 Å, Ta–Ti 19.3 per nm² at 2.74–3.41 Å", "structure": {"cell_A": [[-1.526, 7.929, 0.0], [-9.156, 0.0, 0.0], [0.0, 0.0, 38.4]], "symbols": "Al Ti C Ti Al Ti C Ti Al Ti C Ti Al Ti C Ti Al Ti C Ti Al Ti C Ti Al Ti C Ti Al Ti C Ti Al Ti C Ti Al Ti C Ti Al Ti C Ti Al Ti C Ti Al Ti C Ti Al Ti C Ti Al Ti C Ti Al Ti C Ti Al Ti C Ti Al Ti C Ti Ta Ru Ta Ru Ta Ru Ta Ru Ta Ru Ta Ru Ta Ru Ta Ru Ta Ru Ta Ru Ta Ru Ta Ru Ta Ru Ta Ru Ta Ru Ta Ru Ta Ru Ta Ru Ta Ru Ta Ru Ta Ru Ta Ru Ta Ru Ta Ru Ta Ru Ta Ru Ta Ru Ta Ru Ta Ru Ta Ru", "substrate_atoms": 72, "positions_from_the_learned_potential_A": [[-6.1, 1.76, 6.9], [-4.58, 0.88, 9.13], [-7.63, 7.93, 10.3], [-6.1, 1.76, 11.44], [-4.58, 0.88, 13.69], [-6.11, 1.76, 15.93], [-6.12, 0.01, 17.08], [-4.58, 0.82, 18.22], [-7.62, 4.4, 6.9], [-6.1, 3.52, 9.13], [-7.63, 2.64, 10.3], [-7.63, 4.4, 11.44], [-6.1, 3.52, 13.69], [-7.62, 4.42, 15.95], [-7.63, 2.68, 17.07], [-6.03, 3.52, 18.21], [-9.15, 7.05, 6.9], [-7.63, 6.17, 9.13], [-9.15, 5.29, 10.3], [-9.15, 7.05, 11.44], [-7.63, 6.17, 13.69], [-9.17, 7.06, 15.95], [-9.17, 5.3, 17.07], [-7.7, 6.19, 18.27], [-3.05, 1.76, 6.9], [-1.52, 0.88, 9.13], [-4.58, 7.93, 10.3], [-3.05, 1.76, 11.44], [-1.53, 0.88, 13.69], [-3.04, 1.73, 15.94], [-4.56, 7.89, 17.1], [-1.51, 0.86, 18.29], [-4.57, 4.4, 6.9], [-3.05, 3.52, 9.13], [-4.58, 2.64, 10.3], [-4.58, 4.4, 11.44], [-3.05, 3.52, 13.69], [-4.57, 4.4, 15.95], [-4.56, 2.6, 17.07], [-3.04, 3.46, 18.23], [-6.1, 7.05, 6.9], [-4.58, 6.17, 9.13], [-6.1, 5.29, 10.3], [-6.1, 7.05, 11.44], [-4.58, 6.17, 13.69], [-6.1, 7.02, 15.96], [-6.11, 5.29, 17.11], [-4.55, 6.12, 18.32], [-9.15, 1.76, 6.9], [-7.63, 0.88, 9.13], [-10.68, 7.93, 10.3], [-9.15, 1.76, 11.44], [-7.63, 0.88, 13.69], [-9.15, 1.77, 15.95], [-9.15, 0.02, 17.09], [-7.63, 0.98, 18.23], [-1.52, 4.4, 6.9], [-9.15, 3.52, 9.13], [-1.52, 2.64, 10.3], [-1.52, 4.4, 11.44], [-9.16, 3.52, 13.69], [-1.53, 4.4, 15.95], [-1.52, 2.62, 17.07], [-9.18, 3.56, 18.26], [-3.05, 7.05, 6.9], [-1.52, 6.17, 9.13], [-3.05, 5.29, 10.3], [-3.05, 7.05, 11.44], [-1.53, 6.17, 13.69], [-3.05, 7.03, 15.96], [-3.05, 5.27, 17.09], [-1.53, 6.2, 18.25], [-4.13, 5.59, 31.5], [-6.72, 4.77, 31.3], [-2.15, 4.78, 29.33], [-4.74, 3.98, 29.21], [-4.13, 5.57, 27.11], [-2.76, 3.19, 27.1], [-2.24, 4.78, 24.96], [-4.77, 4.01, 24.97], [-4.35, 5.69, 22.78], [-2.75, 3.19, 22.8], [-2.24, 4.77, 20.58], [-4.78, 4.15, 20.67], [-8.09, 7.17, 31.5], [-1.54, 6.36, 31.3], [-6.12, 6.36, 29.33], [-8.71, 5.57, 29.21], [-8.1, 7.16, 27.11], [-6.73, 4.77, 27.1], [-6.28, 6.45, 24.86], [-8.83, 5.34, 24.95], [-8.05, 7.14, 22.79], [-6.85, 4.61, 22.84], [-6.33, 6.55, 20.71], [-8.85, 5.25, 20.69], [-1.38, 0.83, 31.5], [-3.98, 0.01, 31.3], [-8.56, 0.02, 29.33], [-3.52, 7.15, 29.21], [-1.39, 0.81, 27.11], [-1.54, 6.36, 27.1], [-9.88, 7.85, 24.85], [-3.49, 7.2, 24.96], [-1.17, 0.71, 22.77], [-1.67, 6.12, 22.81], [-9.77, 7.7, 20.69], [-3.48, 7.2, 20.65], [-5.35, 2.41, 31.5], [-7.94, 1.6, 31.3], [-3.37, 1.61, 29.33], [-5.96, 0.81, 29.21], [-5.35, 2.4, 27.11], [-3.98, 0.01, 27.1], [-3.3, 1.63, 24.96], [-5.85, 1.03, 24.95], [-5.31, 2.49, 22.75], [-3.83, 0.28, 22.8], [-3.3, 1.72, 20.57], [-5.83, 1.09, 20.64], [-9.32, 4.0, 31.5], [-2.76, 3.18, 31.3], [-7.34, 3.19, 29.33], [-0.77, 2.4, 29.21], [-9.32, 3.99, 27.11], [-7.95, 1.6, 27.1], [-7.34, 3.18, 25.01], [-0.76, 2.34, 24.97], [-9.39, 3.88, 22.78], [-7.85, 1.75, 22.83], [-7.35, 3.17, 20.57], [-0.72, 2.23, 20.62]], "relaxed_positions_A": [[-6.1, 1.76, 6.9], [-4.58, 0.88, 9.13], [-7.63, 7.93, 10.3], [-6.1, 1.76, 11.44], [-4.58, 0.88, 13.69], [-6.11, 1.76, 15.96], [-6.11, 0.01, 17.1], [-4.56, 0.82, 18.26], [-7.62, 4.4, 6.9], [-6.1, 3.52, 9.13], [-7.63, 2.64, 10.3], [-7.63, 4.4, 11.44], [-6.1, 3.52, 13.69], [-7.62, 4.42, 15.98], [-7.63, 2.68, 17.11], [-6.03, 3.53, 18.26], [-9.15, 7.05, 6.9], [-7.63, 6.17, 9.13], [-9.15, 5.29, 10.3], [-9.15, 7.05, 11.44], [-7.63, 6.17, 13.69], [-9.16, 7.07, 15.96], [-9.16, 5.3, 17.09], [-7.68, 6.2, 18.31], [-3.05, 1.76, 6.9], [-1.52, 0.88, 9.13], [-4.58, 7.93, 10.3], [-3.05, 1.76, 11.44], [-1.53, 0.88, 13.69], [-3.04, 1.73, 15.95], [-4.56, 7.9, 17.11], [-1.5, 0.86, 18.33], [-4.57, 4.4, 6.9], [-3.05, 3.52, 9.13], [-4.58, 2.64, 10.3], [-4.58, 4.4, 11.44], [-3.05, 3.52, 13.69], [-4.57, 4.41, 15.98], [-4.56, 2.61, 17.09], [-3.03, 3.46, 18.26], [-6.1, 7.05, 6.9], [-4.58, 6.17, 9.13], [-6.1, 5.29, 10.3], [-6.1, 7.05, 11.44], [-4.58, 6.17, 13.69], [-6.1, 7.03, 15.98], [-6.11, 5.3, 17.14], [-4.55, 6.13, 18.35], [-9.15, 1.76, 6.9], [-7.63, 0.88, 9.13], [-10.68, 7.93, 10.3], [-9.15, 1.76, 11.44], [-7.63, 0.88, 13.69], [-9.15, 1.77, 15.97], [-9.15, 0.02, 17.11], [-7.62, 0.95, 18.27], [-1.52, 4.4, 6.9], [-9.15, 3.52, 9.13], [-1.52, 2.64, 10.3], [-1.52, 4.4, 11.44], [-9.16, 3.52, 13.69], [-1.53, 4.41, 15.96], [-1.52, 2.63, 17.09], [-9.2, 3.57, 18.3], [-3.05, 7.05, 6.9], [-1.52, 6.17, 9.13], [-3.05, 5.29, 10.3], [-3.05, 7.05, 11.44], [-1.53, 6.17, 13.69], [-3.04, 7.04, 15.98], [-3.05, 5.27, 17.11], [-1.52, 6.2, 18.28], [-4.14, 5.57, 31.56], [-6.74, 4.75, 31.35], [-2.17, 4.76, 29.39], [-4.76, 3.96, 29.26], [-4.15, 5.55, 27.17], [-2.78, 3.17, 27.15], [-2.24, 4.75, 24.99], [-4.77, 3.99, 25.0], [-4.36, 5.64, 22.8], [-2.77, 3.17, 22.84], [-2.25, 4.77, 20.61], [-4.76, 4.11, 20.66], [-8.11, 7.15, 31.56], [-1.55, 6.34, 31.35], [-6.13, 6.35, 29.39], [-8.73, 5.55, 29.26], [-8.12, 7.14, 27.17], [-6.74, 4.76, 27.15], [-6.29, 6.45, 24.87], [-8.82, 5.34, 25.0], [-8.09, 7.12, 22.81], [-6.83, 4.59, 22.85], [-6.31, 6.5, 20.76], [-8.82, 5.24, 20.67], [-1.4, 0.81, 31.56], [-3.99, -0.0, 31.35], [-8.57, 0.0, 29.39], [-3.54, 7.14, 29.26], [-1.4, 0.8, 27.17], [-1.56, 6.34, 27.15], [-9.93, 7.82, 24.87], [-3.52, 7.17, 25.0], [-1.21, 0.71, 22.78], [-1.67, 6.1, 22.83], [-9.83, 7.71, 20.73], [-3.51, 7.19, 20.66], [-5.36, 2.4, 31.56], [-7.96, 1.58, 31.35], [-3.39, 1.59, 29.39], [-5.98, 0.79, 29.26], [-5.37, 2.38, 27.17], [-4.0, -0.0, 27.15], [-3.33, 1.61, 24.99], [-5.89, 1.0, 25.0], [-5.34, 2.44, 22.8], [-3.87, 0.26, 22.83], [-3.3, 1.66, 20.61], [-5.86, 1.08, 20.63], [-9.33, 3.98, 31.56], [-2.77, 3.17, 31.35], [-7.35, 3.17, 29.39], [-0.79, 2.38, 29.26], [-9.34, 3.97, 27.17], [-7.96, 1.58, 27.15], [-7.36, 3.17, 25.04], [-0.79, 2.34, 25.0], [-9.37, 3.9, 22.8], [-7.89, 1.72, 22.85], [-7.38, 3.13, 20.6], [-0.77, 2.28, 20.64]], "largest_force_eV_per_A": 0.054}, "run_times": ["structure search with the learned potential PET-MAD and D3 (132 atoms): 242 s on 16 vCPUs (AMD EPYC).", "r²SCAN+rVV10 relaxation of a slab in our DFT code, 5 runs (60 to 132 atoms): 48 to 299 s each on 16 vCPUs (AMD EPYC).", "r²SCAN+rVV10 single point of a slab in our DFT code, 5 runs (60 to 132 atoms): 56 to 352 s each on 16 vCPUs (AMD EPYC, Intel Xeon)."]}